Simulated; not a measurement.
{"subject": "Diffusion of P along the coincidence interface of Mo(110) with Ta-terminated WC-type TaN(0001)", "series": ["Solutes and the host's own atoms diffusing along the coincidence interface of Mo(110) with Ta-terminated WC-type TaN(0001), in which the moving element changes", "Diffusion of P along interfaces of Mo (bcc), in which the liner or cap changes"], "method": "Plane-wave PAW r²SCAN, at a cutoff of 510 eV, with no spin–orbit coupling, zero-point energy, tunnelling or entropy. The periodic cell has 188 sites and one defect, 7.7 Å from its images. Its size is fixed, as are the atoms at its second interface, 13.5 Å away through the Mo and 11.1 Å on the other side. The perfect crystal's cell has 128 sites, and meshes that are about as dense. A learned potential proposed the defect's forms and the hops between them, some of several atoms at once, from 4.5 Å into the Mo, where heights are negative, to 1.0 Å beyond the interface. The guest wasn't tried on the sites of the TaN or inside that, where it may lie lower. An optimiser of ours then relaxed on r²SCAN's forces the forms that might be lowest, and the forms and saddles of the lowest routes, aiming at 0.03 eV/Å, on 3 k-points and with a Gaussian smearing of 0.25 eV. Those runs had no spin. Hops in which atoms pass from site to site in a ring round the cell were left out. Each relaxed hop was traced from end to end, in steps that move no atom by more than about 1 Å, so a short one may have no points but its ends and its top. No frequencies were calculated. Each energy is a single point on 23 k-points, with a search for lower electronic states, extrapolated from a smearing of 0.15 eV. There the program solves a few k-points and interpolates to the rest, and the search's trials take a coarser mesh. The other methods are such single points on r²SCAN's deciding structures, on 23 k-points, scaled to their own volume of Mo: PBEsol (480 eV, lengths × 0.9932) and RPBE (480 eV, lengths × 1.008). Lengths, charges and moments are r²SCAN's. A route is a chain of hops that carries P on without end, at least partly along the named direction, and its migration barrier is its highest point over that defect's lowest form. A guest and its vacancy or extra atom travel together, within about half the cell's width, so routes on which they part are left out. Each activation energy counts from the lowest state in its own cell, so where the interface binds the mover it can have a higher one than the crystal and still carry more. An activation energy adds the cost of forming that defect from the lowest state of P in the same cell, with the host's atoms taken from or given to the perfect crystal.", "known_errors": "In random cases without a gap, a second search, twice as hard and on another potential, changed the easiest direction's value by 0.03 eV on average (2% of the mean value), and by over 0.1 eV in 4 of 32, and the other direction's by 0.02 eV on average (1% of the mean value), and by over 0.1 eV in 3 of 32. In tests, mostly of metals' grain boundaries, a new search in a cell of about twice the area changed the easiest direction's value by 0.15 eV on average (8% of the mean value), and by over 0.1 eV in 7 of 12, and the other direction's by 0.13 eV on average (6% of the mean value), and by over 0.1 eV in 3 of 11. One ordered boundary or interface at 0 K isn't a real one, which is more disordered and has many routes.", "lab_check": "This sort missed its lab check, of activation energies along wires' interfaces. Differences between liners or caps were off by 0.39 eV, or 128% of their measured size. Real liners and caps are often amorphous, and ours are crystals.", "clean_interface": {"method": "r²SCAN", "surface_cells_of_wire_and_partner": [15, 14], "angle_between_their_shortest_lattice_vectors_deg": 0.4, "wire_strain_percent": 0, "partner_principal_strains_percent": [1.4, -0.7], "wire_thickness_A": 13.5, "partner_thickness_A": 11.0, "wire_atoms_in_a_full_layer": 15, "wire_atoms_added_at_the_interface": 0, "wires_outer_layers": [{"atoms": 15, "spacing_from_the_partners_first_layer_A": 2.37}], "pairs_across_the_interface": {"Mo-N": {"shortest_A": 3.87}, "Mo-Ta": {"shortest_A": 2.72, "within_3.89_A": {"pairs_per_nm2": 53.2, "mean_A": 3.09}}}, "work_of_separation_J_m2": 5.8, "work_of_parting_one_layer_within_the_wire_J_m2": 6.04, "found_by": "learned potentials' searches over translations and the number of the wire's atoms, with the lowest forms relaxed in r²SCAN. The orientation and termination were chosen, and the interface was kept sharp."}, "in_the_perfect_crystal": [{"defect": "P on a site", "searched": {"PET-MAD": {"starts": 5, "forms": 1}, "r²SCAN": {"forms": 1}}, "forms": [{"form": "A", "P": {"neighbours_A": {"Mo": [2.72, 2.72, 2.72, 2.72, 2.72, 2.72, 2.72, 2.72, 3.14, 3.14, 3.14, 3.14, 3.14, 3.14]}, "next_atom_beyond_those_A": 4.45, "Voronoi_volume_A3": 15.5, "from_the_nearest_Mo_site_A": 0.0, "Bader_charge_e": -1.04}, "over_the_lowest_form_eV": {"r²SCAN": 0.0}}], "lowest_form_over_the_lowest_state_of_P_here_eV": {"r²SCAN": 0.0, "PBEsol": 0.0, "RPBE": 0.0}}, {"defect": "P in place of Mo, with one Mo vacancy", "searched": {"PET-MAD": {"starts": 25, "forms": 6, "paths": 16}, "r²SCAN": {"forms": 2, "paths": 2}}, "forms": [{"form": "A", "P": {"neighbours_A": {"Mo": [2.65, 2.65, 2.66, 2.78, 2.78, 2.79, 2.88, 2.99, 2.99, 3.0, 3.25, 3.25, 3.25]}, "next_atom_beyond_those_A": 4.29, "Voronoi_volume_A3": 17.2, "from_the_nearest_Mo_site_A": 0.19, "Bader_charge_e": -0.99}, "emptiest_Mo_site_before_it_was_emptied": {"neighbours_A": {"Mo": [2.73, 2.73, 2.73, 2.73, 2.73, 2.73, 2.73, 2.73, 3.15, 3.15, 3.15, 3.15, 3.15, 3.15]}, "next_atom_beyond_those_A": 4.46, "Voronoi_volume_A3": 15.6}, "nearest_atom_to_that_site_now_A": 2.54, "P_to_that_A": 2.54, "over_the_lowest_form_eV": {"r²SCAN": 0.0}}, {"form": "B", "P": {"neighbours_A": {"Mo": [2.66, 2.66, 2.66, 2.66, 2.76, 2.76, 2.77, 2.77, 3.12, 3.13, 3.13, 3.13, 3.23]}, "next_atom_beyond_those_A": 4.37, "Voronoi_volume_A3": 15.7, "from_the_nearest_Mo_site_A": 0.08, "Bader_charge_e": -1.08}, "emptiest_Mo_site_before_it_was_emptied": {"neighbours_A": {"Mo": [2.73, 2.73, 2.73, 2.73, 2.73, 2.73, 2.73, 2.73, 3.15, 3.15, 3.15, 3.15, 3.15, 3.15]}, "next_atom_beyond_those_A": 4.46, "Voronoi_volume_A3": 15.6}, "nearest_atom_to_that_site_now_A": 2.7, "P_to_that_A": 3.07, "over_the_lowest_form_eV": {"r²SCAN": 0.15}}], "lowest_form_over_the_lowest_state_of_P_here_eV": {"r²SCAN": 2.67, "PBEsol": 2.69, "RPBE": 2.44}, "main_hops": [{"hop": 1, "between_forms": ["A", "A"], "atoms_that_move_A": [["P", 2.36]], "P_at_the_top": {"neighbours_A": {"Mo": [2.58, 2.58, 2.58, 2.58, 2.58, 2.59]}, "next_atom_beyond_those_A": 3.43, "Voronoi_volume_A3": 18.7, "Bader_charge_e": -0.85}, "top_over_its_two_ends_eV": {"r²SCAN": [0.28, 0.28]}, "top_over_the_lowest_form_eV": {"r²SCAN": 0.28}}, {"hop": 2, "between_forms": ["A", "B"], "atoms_that_move_A": [["Mo", 2.67]], "Mo_at_the_top": {"neighbours_A": {"Mo": [2.62, 2.62, 2.72, 2.73, 2.74], "P": [2.62]}, "next_atom_beyond_those_A": 3.14, "Voronoi_volume_A3": 19.2, "Bader_charge_e": 0.23}, "top_over_its_two_ends_eV": {"r²SCAN": [1.37, 1.22]}, "top_over_the_lowest_form_eV": {"r²SCAN": 1.37}}], "lowest_route_in_any_direction": {"hops_in_a_repeat": 5, "repeat_A": 2.74, "highest_hop": 2, "migration_barrier_eV": {"r²SCAN": 1.37, "PBEsol": 1.21, "RPBE": 1.18}}}, {"defect": "P as an interstitial, or on a site beside an interstitial Mo atom", "searched": {"PET-MAD": {"starts": 39, "forms": 2, "paths": 25}, "r²SCAN": {"forms": 1, "paths": 1}}, "forms": [{"form": "A", "P": {"neighbours_A": {"Mo": [2.16, 2.16, 2.31, 2.31, 2.31, 2.31]}, "next_atom_beyond_those_A": 3.55, "Voronoi_volume_A3": 11.5, "from_the_nearest_Mo_site_A": 1.58, "Bader_charge_e": -1.06}, "over_the_lowest_form_eV": {"r²SCAN": 0.0}}], "lowest_form_over_the_lowest_state_of_P_here_eV": {"r²SCAN": 3.84, "PBEsol": 4.05, "RPBE": 3.55}, "main_hops": [{"hop": 1, "between_forms": ["A", "A"], "atoms_that_move_A": [["P", 1.57]], "P_at_the_top": {"neighbours_A": {"Mo": [2.19, 2.2, 2.2, 2.21, 2.74, 2.77, 2.77, 2.82]}, "next_atom_beyond_those_A": 3.64, "Voronoi_volume_A3": 12.1, "Bader_charge_e": -0.94}, "top_over_its_two_ends_eV": {"r²SCAN": [0.38, 0.38]}, "top_over_the_lowest_form_eV": {"r²SCAN": 0.38}}], "lowest_route_in_any_direction": {"hops_in_a_repeat": 2, "repeat_A": 3.15, "highest_hop": 1, "migration_barrier_eV": {"r²SCAN": 0.38, "PBEsol": 0.3, "RPBE": 0.31}}}], "at_the_interface": [{"defect": "P on a site", "searched": {"PET-MAD": {"starts": 46, "forms": 30}, "r²SCAN": {"forms": 5}}, "forms": [{"form": "A", "P": {"height_A": -1.22, "neighbours_A": {"Mo": [2.59, 2.62, 2.62, 2.65, 2.81, 2.83, 3.08, 3.09, 3.14], "Ta": [2.73, 2.99, 3.06]}, "next_atom_beyond_those_A": 3.39, "Voronoi_volume_A3": 15.7, "from_the_nearest_Mo_site_A": 0.14, "Bader_charge_e": -1.11}, "over_the_lowest_form_eV": {"r²SCAN": 0.0}}, {"form": "B", "P": {"height_A": -1.22, "neighbours_A": {"Mo": [2.59, 2.61, 2.63, 2.65, 2.8, 2.85, 3.06, 3.06, 3.15], "Ta": [2.73, 3.01, 3.03]}, "next_atom_beyond_those_A": 3.39, "Voronoi_volume_A3": 15.7, "from_the_nearest_Mo_site_A": 0.13, "Bader_charge_e": -1.11}, "over_the_lowest_form_eV": {"r²SCAN": 0.05}}, {"form": "C", "P": {"height_A": -1.23, "neighbours_A": {"Mo": [2.59, 2.61, 2.64, 2.65, 2.81, 2.81, 3.11, 3.11, 3.12, 3.38], "Ta": [2.73, 2.95, 3.13]}, "next_atom_beyond_those_A": 3.92, "Voronoi_volume_A3": 15.8, "from_the_nearest_Mo_site_A": 0.22, "Bader_charge_e": -1.1}, "over_the_lowest_form_eV": {"r²SCAN": 0.07}}], "lowest_form_over_the_lowest_state_of_P_here_eV": {"r²SCAN": 0.0, "PBEsol": 0.0, "RPBE": 0.0}}, {"defect": "P in place of Mo, with one Mo vacancy", "searched": {"PET-MAD": {"starts": 332, "forms": 310, "paths": 643}, "r²SCAN": {"forms": 38, "paths": 32, "further_tops_looked_at": 31}}, "forms": [{"form": "A", "P": {"height_A": -0.92, "neighbours_A": {"Mo": [2.53, 2.64, 2.84, 2.86, 2.97], "Ta": [2.62, 2.63, 2.81]}, "next_atom_beyond_those_A": 3.52, "Voronoi_volume_A3": 18.9, "from_the_nearest_Mo_site_A": 1.13, "Bader_charge_e": -1.1}, "emptiest_Mo_site_before_it_was_emptied": {"height_A": -1.21, "neighbours_A": {"Mo": [2.66, 2.69, 2.71, 2.73, 2.75, 2.75, 3.12, 3.15, 3.15, 3.23], "Ta": [2.75, 2.99, 3.14]}, "next_atom_beyond_those_A": 4.01, "Voronoi_volume_A3": 16.2}, "nearest_atom_to_that_site_now_A": 1.71, "P_to_that_A": 1.71, "over_the_lowest_form_eV": {"r²SCAN": 0.0}}, {"form": "B", "P": {"height_A": -0.91, "neighbours_A": {"Mo": [2.54, 2.65, 2.81, 2.87, 3.01], "Ta": [2.62, 2.64, 2.78]}, "next_atom_beyond_those_A": 3.5, "Voronoi_volume_A3": 18.9, "from_the_nearest_Mo_site_A": 0.97, "Bader_charge_e": -1.11}, "emptiest_Mo_site_before_it_was_emptied": {"height_A": -1.23, "neighbours_A": {"Mo": [2.67, 2.69, 2.69, 2.72, 2.74, 2.76, 3.13, 3.14, 3.19, 3.22], "Ta": [2.76, 3.04, 3.13]}, "next_atom_beyond_those_A": 3.89, "Voronoi_volume_A3": 16.3}, "nearest_atom_to_that_site_now_A": 1.88, "P_to_that_A": 1.88, "over_the_lowest_form_eV": {"r²SCAN": 0.01}}, {"form": "C", "P": {"height_A": -0.94, "neighbours_A": {"Mo": [2.5, 2.64, 2.77, 2.93, 2.96], "Ta": [2.61, 2.66, 2.84]}, "next_atom_beyond_those_A": 3.55, "Voronoi_volume_A3": 18.9, "from_the_nearest_Mo_site_A": 1.28, "Bader_charge_e": -1.08}, "emptiest_Mo_site_before_it_was_emptied": {"height_A": -1.21, "neighbours_A": {"Mo": [2.67, 2.7, 2.71, 2.71, 2.73, 2.76, 3.11, 3.11, 3.16, 3.18], "Ta": [2.78, 2.93, 3.17]}, "next_atom_beyond_those_A": 3.89, "Voronoi_volume_A3": 16.1}, "nearest_atom_to_that_site_now_A": 1.56, "P_to_that_A": 1.56, "over_the_lowest_form_eV": {"r²SCAN": 0.31}}, {"form": "D", "P": {"height_A": -1.25, "neighbours_A": {"Mo": [2.61, 2.65, 2.66, 2.74, 2.75, 3.04, 3.11, 3.18, 3.28], "Ta": [2.74, 2.87, 3.29]}, "next_atom_beyond_those_A": 3.81, "Voronoi_volume_A3": 17.4, "from_the_nearest_Mo_site_A": 0.1, "Bader_charge_e": -1.11}, "emptiest_Mo_site_before_it_was_emptied": {"height_A": -1.18, "neighbours_A": {"Mo": [2.67, 2.71, 2.74, 2.74, 2.75, 2.77, 3.11, 3.12, 3.18, 3.19], "Ta": [2.73, 2.89, 3.21]}, "next_atom_beyond_those_A": 3.79, "Voronoi_volume_A3": 16.2}, "nearest_atom_to_that_site_now_A": 2.62, "P_to_that_A": 2.68, "over_the_lowest_form_eV": {"r²SCAN": 0.38}}, {"form": "E", "P": {"height_A": -1.17, "neighbours_A": {"Mo": [2.62, 2.63, 2.64, 2.68, 2.72, 2.85, 3.03, 3.11, 3.17], "Ta": [2.72, 2.92, 3.02]}, "next_atom_beyond_those_A": 3.85, "Voronoi_volume_A3": 15.8, "from_the_nearest_Mo_site_A": 0.14, "Bader_charge_e": -1.19}, "emptiest_Mo_site_before_it_was_emptied": {"height_A": -1.21, "neighbours_A": {"Mo": [2.7, 2.71, 2.72, 2.72, 2.76, 2.77, 3.14, 3.15, 3.19, 3.2], "Ta": [2.81, 2.88, 3.3]}, "next_atom_beyond_those_A": 3.65, "Voronoi_volume_A3": 16.5}, "nearest_atom_to_that_site_now_A": 2.57, "P_to_that_A": 3.31, "over_the_lowest_form_eV": {"r²SCAN": 0.39}}, {"form": "F", "P": {"height_A": -1.25, "neighbours_A": {"Mo": [2.57, 2.59, 2.59, 2.66, 2.71, 2.77, 3.03, 3.11, 3.13], "Ta": [2.76, 2.98, 3.16]}, "next_atom_beyond_those_A": 3.91, "Voronoi_volume_A3": 15.6, "from_the_nearest_Mo_site_A": 0.24, "Bader_charge_e": -1.16}, "emptiest_Mo_site_before_it_was_emptied": {"height_A": -1.21, "neighbours_A": {"Mo": [2.7, 2.71, 2.72, 2.72, 2.76, 2.77, 3.14, 3.15, 3.19, 3.2], "Ta": [2.81, 2.88, 3.3]}, "next_atom_beyond_those_A": 3.65, "Voronoi_volume_A3": 16.5}, "nearest_atom_to_that_site_now_A": 2.48, "P_to_that_A": 3.4, "over_the_lowest_form_eV": {"r²SCAN": 0.47}}, {"form": "G", "P": {"height_A": -1.29, "neighbours_A": {"Mo": [2.56, 2.63, 2.63, 2.65, 2.7, 2.74, 3.04, 3.23, 3.28], "Ta": [2.75, 2.99, 3.24]}, "next_atom_beyond_those_A": 3.86, "Voronoi_volume_A3": 15.9, "from_the_nearest_Mo_site_A": 0.15, "Bader_charge_e": -1.15}, "emptiest_Mo_site_before_it_was_emptied": {"height_A": -3.41, "neighbours_A": {"Mo": [2.67, 2.72, 2.73, 2.73, 2.73, 2.74, 2.74, 2.77, 3.13, 3.14, 3.15, 3.15, 3.15, 3.17]}, "next_atom_beyond_those_A": 4.37, "Voronoi_volume_A3": 15.6}, "nearest_atom_to_that_site_now_A": 2.56, "P_to_that_A": 3.12, "over_the_lowest_form_eV": {"r²SCAN": 0.64}}, {"form": "H", "P": {"height_A": -1.17, "neighbours_A": {"Mo": [2.64, 2.66, 2.68, 2.75, 2.87, 2.99, 3.03, 3.08, 3.2], "Ta": [2.73, 2.79, 3.27]}, "next_atom_beyond_those_A": 3.67, "Voronoi_volume_A3": 17.4, "from_the_nearest_Mo_site_A": 0.18, "Bader_charge_e": -1.12}, "emptiest_Mo_site_before_it_was_emptied": {"height_A": -1.21, "neighbours_A": {"Mo": [2.67, 2.7, 2.71, 2.71, 2.73, 2.76, 3.11, 3.11, 3.16, 3.18], "Ta": [2.78, 2.93, 3.17]}, "next_atom_beyond_those_A": 3.89, "Voronoi_volume_A3": 16.1}, "nearest_atom_to_that_site_now_A": 2.57, "P_to_that_A": 2.82, "over_the_lowest_form_eV": {"r²SCAN": 0.78}}, {"form": "I", "P": {"height_A": -1.16, "neighbours_A": {"Mo": [2.6, 2.61, 2.66, 2.7, 2.79, 2.8, 3.0, 3.05, 3.25], "Ta": [2.73, 2.81, 3.17]}, "next_atom_beyond_those_A": 3.75, "Voronoi_volume_A3": 15.7, "from_the_nearest_Mo_site_A": 0.25, "Bader_charge_e": -1.19}, "emptiest_Mo_site_before_it_was_emptied": {"height_A": -1.17, "neighbours_A": {"Mo": [2.68, 2.69, 2.73, 2.74, 2.75, 2.78, 3.09, 3.13, 3.15, 3.19], "Ta": [2.77, 2.85, 3.22]}, "next_atom_beyond_those_A": 3.7, "Voronoi_volume_A3": 16.1}, "nearest_atom_to_that_site_now_A": 2.3, "P_to_that_A": 3.05, "over_the_lowest_form_eV": {"r²SCAN": 0.96}}], "lowest_form_over_the_lowest_state_of_P_here_eV": {"r²SCAN": 2.41, "PBEsol": 2.51, "RPBE": 2.21}, "main_hops": [{"hop": 1, "between_forms": ["C", "E"], "atoms_that_move_A": [["Mo", 2.59], ["P", 1.37]], "P_at_the_top": {"height_A": -1.03, "neighbours_A": {"Mo": [2.54, 2.58, 2.63, 2.64, 2.68, 2.86, 3.11, 3.2], "Ta": [2.69, 2.72, 2.98]}, "next_atom_beyond_those_A": 3.36, "Voronoi_volume_A3": 15.1, "Bader_charge_e": -1.21}, "top_over_its_two_ends_eV": {"r²SCAN": [0.89, 0.81]}, "top_over_the_lowest_form_eV": {"r²SCAN": 1.2}}, {"hop": 2, "between_forms": ["B", "F"], "atoms_that_move_A": [["Mo", 2.61], ["P", 1.2]], "P_at_the_top": {"height_A": -1.01, "neighbours_A": {"Mo": [2.53, 2.53, 2.55, 2.6, 2.83, 2.86], "Ta": [2.68, 2.75, 2.86]}, "next_atom_beyond_those_A": 3.21, "Voronoi_volume_A3": 15.0, "Bader_charge_e": -1.22}, "top_over_its_two_ends_eV": {"r²SCAN": [1.4, 0.95]}, "top_over_the_lowest_form_eV": {"r²SCAN": 1.41}}, {"hop": 3, "between_forms": ["D", "G"], "atoms_that_move_A": [["Mo", 2.75]], "Mo_at_the_top": {"height_A": -2.54, "neighbours_A": {"P": [2.58], "Mo": [2.63, 2.7, 2.71, 2.74, 2.85, 2.98, 3.19]}, "next_atom_beyond_those_A": 3.27, "Voronoi_volume_A3": 19.0, "Bader_charge_e": 0.21}, "top_over_its_two_ends_eV": {"r²SCAN": [1.09, 0.84]}, "top_over_the_lowest_form_eV": {"r²SCAN": 1.48}}, {"hop": 4, "between_forms": ["one that isn't listed", "one that isn't listed"], "atoms_that_move_A": [["Mo", 2.23]], "Mo_at_the_top": {"height_A": -1.17, "neighbours_A": {"Mo": [2.64, 2.68, 2.74, 3.17, 3.27], "Ta": [2.68, 2.95, 3.09], "P": [2.74]}, "next_atom_beyond_those_A": 3.48, "Voronoi_volume_A3": 19.8, "Bader_charge_e": 0.03}, "top_over_the_lowest_form_eV": {"r²SCAN": 1.77}}, {"hop": 5, "between_forms": ["one that isn't listed", "one that isn't listed"], "atoms_that_move_A": [["Mo", 2.61]], "Mo_at_the_top": {"height_A": -1.21, "neighbours_A": {"Mo": [2.57, 2.76, 2.79, 2.85], "P": [2.64], "Ta": [2.83, 2.83]}, "next_atom_beyond_those_A": 3.2, "Voronoi_volume_A3": 19.3, "Bader_charge_e": 0.05}, "top_over_the_lowest_form_eV": {"r²SCAN": 1.8}}, {"hop": 6, "between_forms": ["H", "I"], "atoms_that_move_A": [["Mo", 2.27]], "Mo_at_the_top": {"height_A": -1.13, "neighbours_A": {"Mo": [2.65, 2.66, 2.76, 3.2, 3.31], "Ta": [2.66, 2.93, 3.09], "P": [2.76]}, "next_atom_beyond_those_A": 3.46, "Voronoi_volume_A3": 20.0, "Bader_charge_e": 0.06}, "top_over_its_two_ends_eV": {"r²SCAN": [1.08, 0.89]}, "top_over_the_lowest_form_eV": {"r²SCAN": 1.86}}], "lowest_route_along_[-111]": {"hops_in_a_repeat": 22, "repeat_A": {"[-111]": 13.64, "[1-12]": 7.72}, "highest_hop": 6, "migration_barrier_eV": {"r²SCAN": 1.86, "PBEsol": 1.76, "RPBE": 1.7}}, "lowest_route_along_[1-12]": {"hops_in_a_repeat": 13, "repeat_A": {"[-111]": 0.0, "[1-12]": 7.72}, "highest_hop": 3, "migration_barrier_eV": {"r²SCAN": 1.48, "PBEsol": 1.25, "RPBE": 1.26}}}, {"defect": "P as an interstitial, or on a site beside an interstitial Mo atom", "searched": {"PET-MAD": {"starts": 332, "forms": 115, "paths": 958}, "r²SCAN": {"forms": 26, "paths": 18, "further_tops_looked_at": 55}}, "forms": [{"form": "A", "P": {"height_A": -0.43, "neighbours_A": {"Mo": [2.23, 2.25, 2.39, 2.41], "Ta": [2.35, 2.36]}, "next_atom_beyond_those_A": 2.9, "Voronoi_volume_A3": 12.0, "from_the_nearest_Mo_site_A": 1.74, "Bader_charge_e": -1.48}, "over_the_lowest_form_eV": {"r²SCAN": 0.0}}, {"form": "B", "P": {"height_A": -0.42, "neighbours_A": {"Mo": [2.24, 2.24, 2.38, 2.42], "Ta": [2.34, 2.37]}, "next_atom_beyond_those_A": 2.93, "Voronoi_volume_A3": 12.0, "from_the_nearest_Mo_site_A": 1.69, "Bader_charge_e": -1.47}, "over_the_lowest_form_eV": {"r²SCAN": 0.05}}, {"form": "C", "P": {"height_A": -0.43, "neighbours_A": {"Mo": [2.22, 2.25, 2.4, 2.41], "Ta": [2.33, 2.39]}, "next_atom_beyond_those_A": 2.89, "Voronoi_volume_A3": 12.0, "from_the_nearest_Mo_site_A": 1.63, "Bader_charge_e": -1.47}, "over_the_lowest_form_eV": {"r²SCAN": 0.07}}, {"form": "D", "P": {"height_A": -0.45, "neighbours_A": {"Mo": [2.21, 2.26, 2.37, 2.43], "Ta": [2.31, 2.44]}, "next_atom_beyond_those_A": 2.89, "Voronoi_volume_A3": 12.1, "from_the_nearest_Mo_site_A": 1.45, "Bader_charge_e": -1.45}, "host_atoms_well_off_their_sites": 1, "over_the_lowest_form_eV": {"r²SCAN": 0.59}}, {"form": "E", "P": {"height_A": -0.46, "neighbours_A": {"Mo": [2.21, 2.27, 2.36, 2.44], "Ta": [2.3, 2.46]}, "next_atom_beyond_those_A": 2.89, "Voronoi_volume_A3": 12.1, "from_the_nearest_Mo_site_A": 1.37, "Bader_charge_e": -1.43}, "host_atoms_well_off_their_sites": 1, "over_the_lowest_form_eV": {"r²SCAN": 1.06}}, {"form": "F", "P": {"height_A": -1.97, "neighbours_A": {"Mo": [2.18, 2.26, 2.27, 2.32, 2.36, 2.41]}, "next_atom_beyond_those_A": 3.24, "Voronoi_volume_A3": 12.3, "from_the_nearest_Mo_site_A": 1.25, "Bader_charge_e": -1.11}, "host_atoms_well_off_their_sites": 1, "over_the_lowest_form_eV": {"r²SCAN": 2.36}}, {"form": "G", "P": {"height_A": -0.48, "neighbours_A": {"Mo": [2.2, 2.28, 2.32, 2.47], "Ta": [2.28, 2.51]}, "next_atom_beyond_those_A": 2.93, "Voronoi_volume_A3": 12.2, "from_the_nearest_Mo_site_A": 1.29, "Bader_charge_e": -1.39}, "host_atoms_well_off_their_sites": 1, "over_the_lowest_form_eV": {"r²SCAN": 2.37}}, {"form": "H", "P": {"height_A": -0.53, "neighbours_A": {"Mo": [2.19, 2.2, 2.52, 2.59], "Ta": [2.37, 2.41]}, "next_atom_beyond_those_A": 2.99, "Voronoi_volume_A3": 12.9, "from_the_nearest_Mo_site_A": 1.33, "Bader_charge_e": -1.27}, "host_atoms_well_off_their_sites": 1, "over_the_lowest_form_eV": {"r²SCAN": 2.78}}], "lowest_form_over_the_lowest_state_of_P_here_eV": {"r²SCAN": 1.22, "PBEsol": 1.37, "RPBE": 1.11}, "main_hops": [{"hop": 1, "between_forms": ["one that isn't listed", "one that isn't listed"], "atoms_that_move_A": [["P", 1.55]], "P_at_the_top": {"height_A": -2.24, "neighbours_A": {"Mo": [2.17, 2.2, 2.22, 2.23]}, "next_atom_beyond_those_A": 2.65, "Voronoi_volume_A3": 12.1, "Bader_charge_e": -0.98}, "top_over_the_lowest_form_eV": {"r²SCAN": 2.74}}, {"hop": 2, "between_forms": ["one that isn't listed", "A"], "atoms_that_move_A": [["P", 2.66], ["Mo", 0.92]], "P_at_the_top": {"height_A": -2.24, "neighbours_A": {"Mo": [2.18, 2.2, 2.2, 2.22]}, "next_atom_beyond_those_A": 2.71, "Voronoi_volume_A3": 12.1, "Bader_charge_e": -0.97}, "top_over_the_lowest_form_eV": {"r²SCAN": 2.75}}, {"hop": 3, "between_forms": ["F", "H"], "atoms_that_move_A": [["P", 1.72]], "P_at_the_top": {"height_A": -0.53, "neighbours_A": {"Mo": [2.19, 2.2, 2.52, 2.59], "Ta": [2.37, 2.41]}, "next_atom_beyond_those_A": 2.99, "Voronoi_volume_A3": 12.9, "Bader_charge_e": -1.27}, "top": "Its higher end, as no barrier was found between the two.", "top_over_its_two_ends_eV": {"r²SCAN": [0.42, 0.0]}, "top_over_the_lowest_form_eV": {"r²SCAN": 2.78}}, {"hop": 4, "between_forms": ["one that isn't listed", "one that isn't listed"], "atoms_that_move_A": [["P", 2.81], ["Mo", 0.87]], "P_at_the_top": {"height_A": -0.65, "neighbours_A": {"Mo": [2.18, 2.3, 2.51], "Ta": [2.33, 2.61]}, "next_atom_beyond_those_A": 2.87, "Voronoi_volume_A3": 13.6, "Bader_charge_e": -1.21}, "top_over_the_lowest_form_eV": {"r²SCAN": 2.8}}, {"hop": 5, "between_forms": ["H", "E"], "atoms_that_move_A": [["Mo", 1.54], ["Mo", 0.87]], "Mo_at_the_top": {"height_A": -1.29, "neighbours_A": {"P": [2.18], "Mo": [2.34, 2.46, 2.53], "Ta": [2.71]}, "next_atom_beyond_those_A": 2.89, "Voronoi_volume_A3": 14.5, "Bader_charge_e": -0.09}, "top_over_its_two_ends_eV": {"r²SCAN": [0.03, 1.75]}, "top_over_the_lowest_form_eV": {"r²SCAN": 2.81}}, {"hop": 6, "between_forms": ["G", "D"], "atoms_that_move_A": [["P", 2.85], ["Mo", 0.94]], "P_at_the_top": {"height_A": -0.72, "neighbours_A": {"Mo": [2.18, 2.28, 2.51], "Ta": [2.38, 2.59]}, "next_atom_beyond_those_A": 2.8, "Voronoi_volume_A3": 13.6, "Bader_charge_e": -1.2}, "top_over_its_two_ends_eV": {"r²SCAN": [0.57, 2.34]}, "top_over_the_lowest_form_eV": {"r²SCAN": 2.94}}], "lowest_route_along_[-111]": {"hops_in_a_repeat": 7, "repeat_A": {"[-111]": 13.64, "[1-12]": 0.0}, "highest_hop": 6, "migration_barrier_eV": {"r²SCAN": 2.94, "PBEsol": 2.85, "RPBE": 2.74}}, "lowest_route_along_[1-12]": {"hops_in_a_repeat": 10, "repeat_A": {"[-111]": 0.0, "[1-12]": 7.72}, "highest_hop": 5, "migration_barrier_eV": {"r²SCAN": 2.81, "PBEsol": 2.75, "RPBE": 2.66}}}], "result": {"in the perfect crystal": {"carried_in_r²SCAN_by": "P in place of Mo, with one Mo vacancy", "activation_energy_eV": {"r²SCAN": 4.04, "PBEsol": 3.91, "RPBE": 3.62}}, "along [-111]": {"carried_in_r²SCAN_by": "P as an interstitial, or on a site beside an interstitial Mo atom", "activation_energy_eV": {"r²SCAN": 4.15, "PBEsol": 4.22, "RPBE": 3.85}}, "along [1-12]": {"carried_in_r²SCAN_by": "P in place of Mo, with one Mo vacancy", "activation_energy_eV": {"r²SCAN": 3.89, "PBEsol": 3.76, "RPBE": 3.47}}, "segregation_energy_eV_negative_if_bound": {"r²SCAN": -0.64, "PBEsol": -0.59, "RPBE": -0.58}, "easiest_top_over_the_lowest_state_in_the_perfect_crystal_eV": {"r²SCAN": 3.26, "PBEsol": 3.17, "RPBE": 2.89}, "easiest_direction_less_the_perfect_crystal_eV": {"r²SCAN": -0.15, "PBEsol": -0.15, "RPBE": -0.15}, "agreement": "The methods agree on the sign. In r²SCAN, PBEsol and RPBE the activation energy is lower along the interface. They span 0.00 eV, or 0% of the largest.", "with_the_segregation_energy_counted": {"about": "That difference plus the segregation energy is the change in the activation energy of the flux of P, while it's dilute and in equilibrium with the perfect crystal. A strongly bound one soon fills its sites, and then gains less.", "easiest_direction_less_the_perfect_crystal_eV": {"r²SCAN": -0.78, "PBEsol": -0.74, "RPBE": -0.73}, "agreement": "The methods agree on the sign. In r²SCAN, PBEsol and RPBE that flux has a lower activation energy along the interface. They span 0.05 eV, or 6% of the largest."}, "log10_rates": {"about": "The common logarithm of (kT/h) exp(−E/kT), per second, with that activation energy as E. The prefactor is assumed, and entropies and correlation are left out, so it may be off by a few powers of ten.", "at_100_C": {"easiest direction": {"r²SCAN": -39.6, "PBEsol": -37.9, "RPBE": -34.0, "spread": 5.6}, "perfect crystal": {"r²SCAN": -41.7, "PBEsol": -39.9, "RPBE": -36.0, "spread": 5.7}}, "at_400_C": {"easiest direction": {"r²SCAN": -16.0, "PBEsol": -15.0, "RPBE": -12.8, "spread": 3.2}, "perfect crystal": {"r²SCAN": -17.1, "PBEsol": -16.1, "RPBE": -14.0, "spread": 3.1}}}}, "structures": {"of": "P in place of Mo, with one Mo vacancy, at the interface, relaxed in r²SCAN", "cell_A": [[0.0, 7.7175, 0.0], [-13.6428, 0.0, 0.0], [-0.8689, -1.413, 24.5561]], "interface_at_z_A": 12.28, "symbols": "N N N N N N N N N N N N N N Ta Ta Ta Ta Ta Ta Ta Ta Ta Ta Ta Ta Ta Ta Mo Mo Mo Mo Mo Mo Mo Mo Mo Mo Mo Mo Mo Mo Mo Ta Ta Ta Ta Ta Ta Ta Ta Ta Ta Ta Ta Ta Ta N N N N N N N N N N N N N N Ta Ta Ta Ta Ta Ta Ta Ta Ta Ta Ta Ta Ta Ta N N N N N N N N N N N N N N Ta Ta Ta Ta Ta Ta Ta Ta Ta Ta Ta Ta Ta Ta Mo Mo Mo Mo Mo Mo Mo Mo Mo Mo Mo Mo Mo Mo Mo Mo Mo Mo Mo Mo Mo Mo Mo Mo Mo Mo Mo Mo Mo Mo Mo Mo Mo Mo Mo Mo Mo Mo Mo Mo Mo Mo Mo Mo Mo Mo Mo Mo Mo Mo Mo Mo Mo Mo Mo Mo Mo Mo Mo Mo Mo Mo Mo Mo Mo Mo Mo Mo Mo Mo Mo Mo Mo P", "lowest_form_A": [[12.66, -4.96, 20.65], [9.75, -4.38, 20.65], [6.84, -3.89, 20.66], [3.92, -3.42, 20.68], [0.98, -2.83, 20.67], [11.69, -2.18, 20.65], [8.79, -1.64, 20.65], [5.87, -8.88, 20.66], [2.94, -8.38, 20.68], [0.0, -7.75, 20.65], [10.72, -7.13, 20.65], [7.82, -6.62, 20.65], [4.9, -6.15, 20.67], [1.96, -5.61, 20.68], [12.35, -6.58, 22.11], [9.42, -5.96, 22.14], [6.52, -5.57, 22.13], [3.61, -5.16, 22.14], [0.66, -4.51, 22.12], [11.37, -3.78, 22.12], [8.45, -3.24, 22.14], [5.56, -2.87, 22.14], [2.63, -2.4, 22.14], [-0.32, -1.69, 22.12], [10.4, -8.71, 22.13], [7.48, -8.26, 22.13], [4.59, -7.88, 22.14], [1.64, -7.33, 22.13], [1.03, -1.68, 24.53], [0.11, -6.86, 24.51], [-0.8, -4.3, 24.51], [3.75, -1.59, 24.49], [2.85, -6.74, 24.52], [1.95, -4.21, 24.54], [6.5, -1.71, 24.45], [5.58, -6.8, 24.46], [4.66, -4.19, 24.46], [9.23, -1.82, 24.5], [8.32, -6.94, 24.47], [7.41, -4.33, 24.46], [11.92, -1.76, 24.55], [11.88, -5.52, 0.0], [10.12, -4.39, 24.54], [12.36, -6.61, 13.46], [9.42, -5.95, 13.45], [6.5, -5.53, 13.45], [3.61, -5.11, 13.45], [0.7, -4.52, 13.39], [11.36, -3.8, 13.46], [8.44, -3.21, 13.45], [5.53, -2.84, 13.45], [2.6, -2.36, 13.44], [-0.3, -1.7, 13.44], [10.4, -1.0, 13.44], [7.46, -8.22, 13.45], [4.57, -7.86, 13.44], [1.65, -7.29, 13.47], [12.69, -4.96, 14.91], [9.76, -4.37, 14.93], [6.84, -3.87, 14.93], [3.92, -3.39, 14.92], [0.98, -2.83, 14.9], [11.7, -2.18, 14.92], [8.78, -1.62, 14.93], [5.86, -1.15, 14.93], [2.95, -8.36, 14.92], [0.0, -7.75, 14.92], [10.72, -7.13, 14.93], [7.81, -6.6, 14.93], [4.89, -6.13, 14.92], [1.96, -5.61, 14.91], [12.35, -6.63, 16.34], [9.43, -6.06, 16.34], [6.51, -5.54, 16.35], [3.58, -5.03, 16.34], [0.66, -4.46, 16.33], [11.38, -3.86, 16.34], [8.46, -3.31, 16.35], [5.53, -2.8, 16.35], [2.61, -2.27, 16.34], [-0.32, -1.68, 16.34], [10.4, -1.1, 16.34], [7.48, -8.28, 16.35], [4.56, -7.78, 16.35], [1.63, -7.23, 16.34], [12.68, -4.98, 17.78], [9.76, -4.41, 17.79], [6.84, -3.89, 17.79], [3.91, -3.37, 17.79], [0.98, -2.81, 17.78], [11.7, -2.21, 17.79], [8.78, -1.66, 17.79], [5.86, -1.15, 17.79], [2.94, -8.33, 17.79], [0.01, -7.75, 17.79], [10.73, -7.16, 17.79], [7.81, -6.63, 17.79], [4.88, -6.12, 17.79], [1.96, -5.57, 17.79], [12.35, -6.63, 19.23], [9.43, -6.06, 19.23], [6.51, -5.55, 19.24], [3.58, -5.04, 19.24], [0.66, -4.46, 19.23], [11.38, -3.86, 19.23], [8.46, -3.31, 19.24], [5.53, -2.81, 19.24], [2.61, -2.28, 19.24], [-0.32, -1.68, 19.23], [10.4, -8.82, 19.23], [7.48, -8.29, 19.24], [4.56, -7.78, 19.24], [1.63, -7.23, 19.24], [0.99, -1.59, 2.22], [0.08, -6.75, 2.22], [12.82, -4.18, 2.21], [3.72, -1.57, 2.18], [2.8, -6.71, 2.19], [1.89, -4.15, 2.21], [6.44, -1.58, 2.15], [5.54, -6.72, 2.15], [4.63, -4.14, 2.17], [9.16, -1.61, 2.16], [8.25, -6.74, 2.14], [7.35, -4.16, 2.14], [11.9, -1.62, 2.2], [10.98, -6.76, 2.19], [10.07, -4.18, 2.18], [0.08, -2.89, 4.43], [12.8, -0.32, 4.42], [11.89, -5.47, 4.42], [2.81, -2.88, 4.43], [1.9, -0.31, 4.43], [1.0, -5.46, 4.43], [5.53, -2.87, 4.41], [4.62, -0.3, 4.42], [3.72, -5.44, 4.42], [8.25, -2.89, 4.4], [7.34, -0.31, 4.4], [6.43, -5.45, 4.4], [10.98, -2.9, 4.41], [10.07, -0.33, 4.4], [9.15, -5.46, 4.4], [12.81, -4.18, 6.64], [11.9, -1.61, 6.65], [10.98, -6.76, 6.64], [1.9, -4.17, 6.67], [0.99, -1.6, 6.65], [0.08, -6.74, 6.64], [4.6, -4.16, 6.68], [3.71, -1.61, 6.68], [2.8, -6.75, 6.68], [7.34, -4.18, 6.66], [6.43, -1.6, 6.67], [5.51, -6.75, 6.68], [10.07, -4.18, 6.64], [9.16, -1.62, 6.64], [8.25, -6.76, 6.65], [11.9, -5.5, 8.82], [11.0, -2.94, 8.86], [10.08, -8.09, 8.86], [0.98, -5.45, 8.87], [0.1, -2.91, 8.9], [12.83, -8.06, 8.83], [3.69, -5.41, 8.93], [2.76, -2.83, 8.95], [1.89, -7.99, 8.87], [6.44, -5.47, 8.91], [5.52, -2.89, 8.93], [4.62, -8.01, 8.92], [9.16, -5.5, 8.87], [8.25, -2.92, 8.89], [7.34, -8.06, 8.9], [10.99, -6.86, 11.02], [10.09, -4.31, 11.04], [9.2, -1.75, 11.07], [0.11, -6.76, 11.05], [12.83, -4.32, 11.1], [12.0, -1.65, 11.06], [2.79, -6.57, 11.09], [5.52, -6.73, 11.14], [4.61, -4.11, 11.13], [3.63, -1.5, 11.11], [8.28, -6.87, 11.11], [7.36, -4.26, 11.12], [6.44, -1.63, 11.14], [1.03, -2.61, 11.36]], "top_of_the_easiest_route_A": [[12.66, -4.96, 20.65], [9.75, -4.38, 20.65], [6.84, -3.89, 20.66], [3.92, -3.42, 20.68], [0.98, -2.83, 20.67], [11.69, -2.18, 20.65], [8.79, -1.64, 20.65], [5.87, -8.88, 20.66], [2.94, -8.38, 20.68], [0.0, -7.75, 20.65], [10.72, -7.13, 20.65], [7.82, -6.62, 20.65], [4.9, -6.15, 20.67], [1.96, -5.61, 20.68], [12.35, -6.58, 22.11], [9.42, -5.96, 22.14], [6.52, -5.57, 22.13], [3.61, -5.16, 22.14], [0.66, -4.51, 22.12], [11.37, -3.78, 22.12], [8.45, -3.24, 22.14], [5.56, -2.87, 22.14], [2.63, -2.4, 22.14], [-0.32, -1.69, 22.12], [10.4, -8.71, 22.13], [7.48, -8.26, 22.13], [4.59, -7.88, 22.14], [1.64, -7.33, 22.13], [1.03, -1.68, 24.53], [0.11, -6.86, 24.51], [-0.8, -4.3, 24.51], [3.75, -1.59, 24.49], [2.85, -6.74, 24.52], [1.95, -4.21, 24.54], [6.5, -1.71, 24.45], [5.58, -6.8, 24.46], [4.66, -4.19, 24.46], [9.23, -1.82, 24.5], [8.32, -6.94, 24.47], [7.41, -4.33, 24.46], [11.92, -1.76, 24.55], [11.88, -5.52, 0.0], [10.12, -4.39, 24.54], [12.38, -6.59, 13.41], [9.41, -5.95, 13.44], [6.49, -5.55, 13.44], [3.58, -5.1, 13.45], [0.66, -4.45, 13.48], [11.35, -3.8, 13.46], [8.44, -3.22, 13.45], [5.54, -2.85, 13.45], [2.59, -2.34, 13.45], [-0.36, -1.7, 13.5], [10.39, -0.98, 13.45], [7.46, -8.24, 13.45], [4.55, -7.85, 13.44], [1.64, -7.25, 13.3], [12.66, -4.96, 14.92], [9.74, -4.37, 14.93], [6.83, -3.88, 14.93], [3.9, -3.39, 14.91], [0.97, -2.81, 14.94], [11.68, -2.18, 14.95], [8.77, -1.62, 14.93], [5.85, -1.14, 14.92], [2.91, -8.35, 14.88], [0.02, -7.74, 14.9], [10.73, -7.12, 14.92], [7.81, -6.61, 14.92], [4.88, -6.13, 14.92], [1.95, -5.58, 14.9], [12.35, -6.62, 16.33], [9.42, -6.06, 16.34], [6.5, -5.54, 16.34], [3.58, -5.02, 16.34], [0.65, -4.45, 16.35], [11.37, -3.86, 16.35], [8.44, -3.3, 16.35], [5.52, -2.8, 16.34], [2.6, -2.26, 16.34], [-0.32, -1.67, 16.35], [10.4, -1.09, 16.35], [7.47, -8.28, 16.34], [4.55, -7.77, 16.34], [1.63, -7.22, 16.31], [12.67, -4.98, 17.79], [9.75, -4.41, 17.79], [6.83, -3.89, 17.79], [3.9, -3.37, 17.79], [0.98, -2.8, 17.79], [11.7, -2.21, 17.79], [8.78, -1.66, 17.79], [5.85, -1.14, 17.79], [2.93, -8.32, 17.78], [0.01, -7.74, 17.78], [10.73, -7.16, 17.78], [7.8, -6.63, 17.79], [4.88, -6.12, 17.79], [1.96, -5.57, 17.78], [12.35, -6.63, 19.23], [9.43, -6.06, 19.23], [6.5, -5.55, 19.24], [3.58, -5.04, 19.24], [0.66, -4.46, 19.24], [11.37, -3.86, 19.23], [8.45, -3.31, 19.24], [5.53, -2.81, 19.24], [2.61, -2.28, 19.24], [-0.32, -1.68, 19.23], [10.4, -8.81, 19.23], [7.48, -8.29, 19.24], [4.56, -7.78, 19.24], [1.63, -7.23, 19.23], [0.99, -1.59, 2.23], [0.09, -6.75, 2.23], [12.82, -4.19, 2.21], [3.72, -1.57, 2.18], [2.81, -6.72, 2.19], [1.9, -4.15, 2.21], [6.45, -1.58, 2.14], [5.54, -6.72, 2.16], [4.64, -4.14, 2.16], [9.17, -1.61, 2.16], [8.26, -6.75, 2.15], [7.35, -4.16, 2.14], [11.91, -1.62, 2.2], [10.99, -6.77, 2.19], [10.08, -4.19, 2.18], [0.09, -2.88, 4.43], [12.82, -0.32, 4.43], [11.91, -5.47, 4.43], [2.82, -2.88, 4.43], [1.92, -0.31, 4.44], [1.0, -5.46, 4.43], [5.53, -2.88, 4.41], [4.63, -0.3, 4.41], [3.72, -5.46, 4.42], [8.26, -2.89, 4.39], [7.35, -0.32, 4.39], [6.44, -5.46, 4.4], [10.99, -2.9, 4.41], [10.08, -0.33, 4.41], [9.17, -5.47, 4.4], [12.82, -4.17, 6.63], [11.92, -1.61, 6.64], [11.0, -6.77, 6.64], [1.91, -4.17, 6.65], [1.02, -1.59, 6.68], [0.11, -6.78, 6.68], [4.63, -4.19, 6.66], [3.71, -1.6, 6.7], [2.81, -6.76, 6.68], [7.35, -4.2, 6.65], [6.45, -1.62, 6.65], [5.54, -6.76, 6.65], [10.09, -4.2, 6.64], [9.17, -1.63, 6.64], [8.26, -6.78, 6.64], [11.91, -5.51, 8.83], [11.01, -2.93, 8.85], [10.1, -8.1, 8.86], [0.94, -5.43, 8.81], [0.11, -2.9, 8.84], [12.89, -8.06, 8.94], [3.73, -5.48, 8.85], [2.81, -2.89, 8.9], [2.08, -7.62, 9.74], [6.45, -5.5, 8.9], [5.55, -2.92, 8.91], [4.65, -8.04, 8.89], [9.17, -5.52, 8.87], [8.26, -2.94, 8.87], [7.35, -8.08, 8.89], [11.03, -6.88, 11.01], [10.09, -4.33, 11.04], [9.19, -1.76, 11.08], [12.8, -4.3, 11.07], [11.89, -1.73, 11.07], [1.98, -4.4, 11.06], [0.96, -1.95, 11.14], [5.45, -6.75, 11.11], [4.64, -4.17, 11.12], [3.71, -1.58, 11.1], [8.28, -6.89, 11.1], [7.38, -4.28, 11.13], [6.46, -1.66, 11.12], [0.07, -6.73, 11.09]]}, "run_times": ["search for forms and paths on the learned potential PET-MAD, 28 runs (127 to 189 atoms): 2 to 4,213 s each on 8 vCPUs (AMD EPYC, Intel Xeon).", "search for forms and paths on the learned potential PET-MAD, 2 runs (187 to 189 atoms): 4,902 to 8,660 s each on 16 vCPUs (AMD EPYC, Intel Xeon).", "force constants on the learned potential PET-MAD, from which DFT's optimiser starts, 36 runs (187 to 189 atoms): 49 to 318 s each on 8 vCPUs (AMD EPYC, Intel Xeon).", "r²SCAN relaxations of forms, paths and saddles in the DFT code, 45 runs (187 to 189 atoms): 19 to 321 s each on one H100.", "r²SCAN single point, with a search for lower electronic states, in the DFT code, 39 runs (127 to 189 atoms): 33 to 80 s each on one H100.", "PBEsol stresses of the perfect crystal, for its lattice, in the DFT code (1 atoms): 5 s on 16 vCPUs (AMD EPYC).", "PBEsol single point, with a search for lower electronic states, in the DFT code, 17 runs (127 to 189 atoms): 28 to 40 s each on one H100.", "RPBE stresses of the perfect crystal, for its lattice, in the DFT code (1 atoms): 4 s on 16 vCPUs (AMD EPYC).", "RPBE single point, with a search for lower electronic states, in the DFT code, 17 runs (127 to 189 atoms): 19 to 40 s each on one H100.", "r²SCAN single point, with a search for lower electronic states, in the DFT code (188 atoms): 62 s on one H200.", "PBEsol single point, with a search for lower electronic states, in the DFT code (188 atoms): 27 s on one H200.", "RPBE single point, with a search for lower electronic states, in the DFT code (188 atoms): 40 s on one H200.", "r²SCAN relaxations of forms, paths and saddles in the DFT code, 7 runs (127 to 129 atoms): 613 to 1,036 s each on 8 vCPUs (AMD EPYC 9755).", "r²SCAN single point, with a search for lower electronic states, in the DFT code (128 atoms): 387 s on 16 vCPUs (AMD EPYC).", "PBEsol single point, with a search for lower electronic states, in the DFT code (128 atoms): 217 s on 16 vCPUs (AMD EPYC).", "RPBE single point, with a search for lower electronic states, in the DFT code (128 atoms): 160 s on 16 vCPUs (AMD EPYC)."]}